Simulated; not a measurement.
{"material": "amorphous Al₅₈Si₄₂ oxynitride with 37% N", "family": "silicate glasses and oxynitrides", "design": {"base": "Al", "second": "Si", "second_percent": 42, "third": null, "third_percent": 0, "fourth": null, "fourth_percent": 0, "nitrogen": 37}, "nominal_atomic_percent": {"Al": 23.74, "N": 21.85, "O": 37.21, "Si": 17.19}, "method": "One cell of this glass, which learned potentials quenched from the melt and DFT then relaxed. One cell's values scatter about the glass's. Springs kept the hot anions from pairing. So fast a quench leaves more disorder than a real glass has, and the composition may really crystallise or unmix. VASP then calculated the cells in r²SCAN+rVV10 at one k-point, without spin. A cell counts as relaxed if no force is over 0.15 eV/Å. A learned potential proposes how the ions follow a strain or a field, and directions in which it slides are pinned. That can leave one cell's modulus a fifth too high. The moduli are Voigt's averages, an upper bound. Neighbours are counted within 1.32 times the cation's usual distance to its three nearest anions, and their means are over the cations. The mean bond length averages each kind of bond's median. The formation energy is from the elements' crystals and molecules, whose runs had their own cutoff and k-meshes, with no correction. The electrons' responses are plain r²SCAN's. The spectrum is of independent electrons on a finer mesh, with the empty bands raised by HSE06's shift. Tauc's line is fitted where α is 30,000 to 200,000 per cm, and no gap is given where it ends well below the cells' lowest transitions. The index is at 633 nm, from ε∞ in a finite field, with that spectrum's dispersion.", "check_against_measurements": {"summary": "Against measurements on dense films and bulk glasses of oxides and oxynitrides, this method's mean error, and its root-mean-square error in a change, were: density 1% low and 5% (45 cases); Young's modulus 18% low and 21% (29 cases); index 1% high and 3% (34 cases); dielectric constant κ 3% low and 37% (76 cases); Tauc gap 13% low and 23% (31 cases, and 1 with no value). Over amorphous materials of all sorts, they were 1% high and 2% for 50 bond lengths, and 1% high and 13% for 53 coordination numbers. No formation energy or thermal conductivity was compared.", "properties": {"density": {"bar": "met", "least_change_taken_as_resolved": "12%"}, "Young's modulus": {"bar": "missed, with an error in a change of 21% (23% among films), against a bar of 11% and 64% for predicting no change", "least_change_taken_as_resolved": "26%"}, "refractive index": {"bar": "missed, with an error in a change of 4.1% among films, against a bar of 3.5% and 19% for predicting no change", "least_change_taken_as_resolved": "7%"}, "dielectric constant κ": {"bar": "missed, with an error in a change of 37% (45% among films), against a bar of 15% and 90% for predicting no change", "least_change_taken_as_resolved": "45%"}, "Tauc gap": {"bar": "missed, with an error in a change of 23%, against a bar of 9% and 39% for predicting no change", "least_change_taken_as_resolved": "26%"}, "mean bond length": {"bar": "missed, with an error in a change of 2.7% among films, against a bar of 2% and 22% for predicting no change", "least_change_taken_as_resolved": "4%"}, "mean coordination number": {"bar": "missed, with an error in a change of 13% (15% among films), against a bar of 10% and 69% for predicting no change", "least_change_taken_as_resolved": "17%"}}}, "atoms_in_the_cell": {"Al": 23, "N": 21, "O": 37, "Si": 17}, "density_g_per_cm3": 3.002, "youngs_modulus_gpa": 173.604, "mean_coordination": 4.225, "mean_bond_length_angstrom": 1.783, "formation_energy_ev_per_atom": -2.353, "static_dielectric_constant": 8.338, "refractive_index": 1.786, "tauc_gap_ev": 5.197, "bulk_modulus_gpa": 124.908, "shear_modulus_gpa": 68.437, "electronic_dielectric_constant": 3.126, "hse06_gap_between_levels_at_gamma_ev": 4.645, "failures": [], "structure_from_the_learned_potential": {"cubic_cell_side_angstrom": 10.332, "positions_angstrom": {"Al": [[10.063, 3.954, 6.586], [7.184, 3.299, 2.011], [3.974, 5.112, 0.865], [5.138, 3.886, 8.882], [5.909, 7.846, 2.034], [7.889, 2.823, 9.117], [2.443, 7.356, 5.398], [4.771, 1.934, 0.253], [7.109, 5.509, 0.322], [5.212, 4.041, 5.561], [2.9, 7.612, 0.942], [9.908, 6.971, 4.926], [0.905, 9.286, 3.251], [6.778, 6.584, 5.065], [0.598, 5.864, 8.444], [7.13, 8.329, 7.931], [10.258, 1.506, 8.314], [4.067, 6.007, 3.478], [0.429, 1.498, 5.401], [0.91, 4.833, 1.666], [1.528, 4.416, 4.684], [4.125, 2.694, 2.937], [1.183, 2.039, 2.319]], "N": [[9.722, 9.295, 0.555], [2.989, 8.64, 6.631], [4.854, 10.082, 5.201], [0.832, 9.036, 8.419], [3.305, 8.252, 9.447], [6.059, 2.172, 9.168], [2.995, 1.514, 2.093], [5.052, 9.658, 2.444], [2.264, 9.086, 1.909], [6.71, 1.638, 6.252], [5.738, 2.053, 1.929], [3.662, 3.408, 10.062], [3.991, 2.982, 4.705], [4.45, 6.841, 1.732], [1.431, 3.098, 5.99], [4.465, 3.18, 7.189], [7.671, 10.301, 1.49], [4.617, 0.252, 7.848], [8.343, 6.39, 4.24], [7.657, 7.406, 1.605], [10.08, 0.52, 6.763]], "O": [[9.726, 5.606, 1.996], [9.982, 1.483, 1.653], [0.206, 5.327, 5.398], [0.063, 6.865, 9.758], [1.189, 3.729, 3.112], [1.146, 3.348, 0.75], [1.072, 7.865, 4.395], [9.374, 5.43, 7.572], [4.11, 4.412, 2.489], [7.067, 9.254, 6.446], [9.638, 8.064, 6.222], [4.23, 0.176, 0.166], [6.144, 7.936, 3.931], [8.89, 1.256, 9.567], [0.895, 0.743, 3.849], [5.44, 5.183, 10.111], [1.763, 6.713, 7.433], [7.832, 3.726, 0.35], [9.347, 3.003, 8.0], [2.686, 5.709, 4.626], [9.524, 8.818, 3.092], [6.984, 4.151, 5.645], [1.504, 1.798, 9.008], [1.42, 4.405, 8.736], [5.994, 8.732, 9.194], [3.661, 7.832, 4.143], [9.295, 2.755, 5.424], [7.638, 2.744, 3.575], [7.068, 5.09, 2.154], [7.029, 6.717, 6.907], [7.704, 6.481, 9.299], [2.212, 5.894, 1.004], [2.708, 1.004, 6.208], [7.059, 0.266, 4.0], [6.978, 4.282, 8.2], [8.78, 8.812, 8.428], [5.248, 5.688, 4.838]], "Si": [[8.608, 8.822, 1.775], [3.728, 10.101, 6.464], [4.549, 9.44, 9.2], [1.971, 3.197, 9.667], [4.82, 8.918, 4.03], [6.425, 0.528, 2.494], [3.444, 10.266, 1.732], [5.528, 1.731, 7.598], [6.515, 0.101, 5.531], [8.329, 6.112, 2.629], [7.793, 5.652, 7.922], [9.957, 9.267, 7.183], [7.676, 2.768, 5.187], [2.266, 8.172, 8.084], [3.09, 2.597, 6.087], [9.106, 0.577, 0.7], [10.041, 8.414, 9.53]]}}, "structure_relaxed_by_dft": {"cubic_cell_side_angstrom": 10.315, "positions_angstrom": {"Al": [[10.056, 3.946, 6.577], [7.18, 3.306, 2.009], [3.967, 5.113, 0.854], [5.125, 3.885, 8.867], [5.897, 7.848, 2.007], [7.873, 2.829, 9.109], [2.444, 7.33, 5.395], [4.748, 1.937, 0.257], [7.099, 5.534, 0.321], [5.215, 4.033, 5.553], [2.893, 7.599, 0.938], [9.895, 6.956, 4.923], [0.906, 9.269, 3.253], [6.766, 6.587, 5.047], [0.585, 5.856, 8.431], [7.122, 8.283, 7.964], [10.227, 1.502, 8.297], [4.066, 6.003, 3.465], [0.441, 1.492, 5.39], [0.907, 4.827, 1.654], [1.521, 4.411, 4.672], [4.122, 2.7, 2.922], [1.177, 2.044, 2.305]], "N": [[9.715, 9.291, 0.557], [2.993, 8.613, 6.622], [4.857, 10.058, 5.198], [0.835, 9.011, 8.4], [3.306, 8.233, 9.434], [6.046, 2.174, 9.169], [2.989, 1.529, 2.069], [5.036, 9.656, 2.438], [2.246, 9.073, 1.902], [6.716, 1.622, 6.25], [5.733, 2.057, 1.919], [3.645, 3.41, 10.037], [4.008, 2.956, 4.693], [4.441, 6.836, 1.721], [1.439, 3.09, 5.976], [4.465, 3.164, 7.174], [7.657, 10.285, 1.491], [4.61, 0.247, 7.843], [8.334, 6.374, 4.241], [7.648, 7.389, 1.583], [10.046, 0.522, 6.743]], "O": [[9.715, 5.604, 1.996], [9.951, 1.498, 1.657], [0.211, 5.321, 5.401], [0.043, 6.849, 9.746], [1.188, 3.726, 3.101], [1.134, 3.345, 0.739], [1.073, 7.849, 4.395], [9.347, 5.422, 7.558], [4.097, 4.411, 2.474], [7.045, 9.221, 6.473], [9.615, 8.036, 6.225], [4.216, 0.181, 0.168], [6.141, 7.921, 3.902], [8.869, 1.261, 9.551], [0.9, 0.735, 3.836], [5.435, 5.171, 10.098], [1.772, 6.687, 7.428], [7.831, 3.745, 0.352], [9.321, 3.001, 7.979], [2.69, 5.691, 4.619], [9.51, 8.794, 3.093], [6.987, 4.139, 5.656], [1.491, 1.782, 8.993], [1.39, 4.381, 8.694], [5.995, 8.731, 9.226], [3.663, 7.813, 4.146], [9.298, 2.749, 5.405], [7.617, 2.733, 3.572], [7.048, 5.092, 2.16], [6.993, 6.703, 6.88], [7.655, 6.508, 9.248], [2.207, 5.881, 0.987], [2.708, 0.989, 6.185], [7.051, 0.245, 4.0], [6.958, 4.274, 8.196], [8.764, 8.816, 8.426], [5.251, 5.671, 4.815]], "Si": [[8.601, 8.808, 1.772], [3.73, 10.075, 6.458], [4.541, 9.426, 9.192], [1.962, 3.19, 9.642], [4.816, 8.904, 4.019], [6.417, 0.537, 2.497], [3.421, 10.257, 1.731], [5.533, 1.722, 7.597], [6.518, 0.08, 5.538], [8.317, 6.107, 2.632], [7.762, 5.639, 7.886], [9.935, 9.254, 7.171], [7.673, 2.754, 5.187], [2.27, 8.151, 8.072], [3.095, 2.585, 6.067], [9.087, 0.581, 0.701], [10.028, 8.405, 9.517]]}}, "run_times": ["melt and quench on the learned potential PET-MAD-S 1.6 (with VASP's single points, to correct its pressure), 6 runs (98 to 100 atoms): 4,850 to 7,965 s each on 4 vCPUs (AMD EPYC, Intel Xeon).", "r²SCAN+rVV10 relaxation in VASP, 6 runs (98 to 100 atoms): 240 to 401 s each on 16 vCPUs (AMD EPYC, Intel Xeon).", "r²SCAN response to a field in VASP, 4 runs (98 to 100 atoms): 386 to 1,027 s each on 16 vCPUs (AMD EPYC, Intel Xeon).", "r²SCAN+rVV10 force constants in VASP, 4 runs (98 to 100 atoms): 380 to 631 s each on 16 vCPUs (AMD EPYC).", "r²SCAN+rVV10 elastic constants in VASP, 6 runs (98 to 100 atoms): 502 to 1,014 s each on 16 vCPUs (AMD EPYC, Intel Xeon).", "HSE06 levels in VASP, 4 runs (98 to 100 atoms): 81 to 133 s each on 16 vCPUs (AMD EPYC, Intel Xeon).", "r²SCAN optical spectrum in VASP, 4 runs (98 to 100 atoms): 279 to 553 s each on 16 vCPUs (AMD EPYC)."]}